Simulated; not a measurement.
{"formula": "NiAl", "space_group": "Pm-3m", "property": "plasma frequency and Fermi velocity", "method": {"name": "r²SCAN", "program": "The DFT code and BoltzTraP2 26.3.1", "known_error": "In our tests on 28 metals, its plasma frequencies missed the measured ones by 13% in the median and were mostly too high, most of all in the magnets Fe and FeSn, at 1.7 and 2.6 times the measured."}, "notes": ["BoltzTraP2 interpolated the bands from 280 irreducible k-points. The sums over the Fermi surface are at 300 K, without spin–orbit coupling. The plasma frequency is Drude's, unscreened. All electrons are taken to have one mean free path λ, which isn't calculated. Correlations that make electrons heavier are left out."], "caution": "The crystal's structure or ground state is in some doubt; see the notes after the results.", "structure": {"cell": {"a": 2.863}, "sites": [["Ni", "1a", 0, 0, 0], ["Al", "1b", 0.5, 0.5, 0.5]], "relaxed_in": "r²SCAN", "starting_structure": "a measured one from the Crystallography Open Database"}, "values": {"plasma_frequency_eV": 7.34, "rms_fermi_velocity_1e5_m_per_s": 7.83, "resistivity_times_mean_free_path_1e-16_ohm_m2": 7.27}, "ground_state": {"method": "r²SCAN", "program": "dft", "energy_above_hull_meV_per_atom": 0, "magnetic_order": "none"}, "notes_on_the_results": {"notes": ["The remaining notes are on the crystal's structure and ground state.", "Learned potentials relaxed some other structures of this formula and put them higher, and DFT didn't calculate them, so one may still be lower."]}, "run_times": {"this_property": ["r²SCAN single point with band energies, 3 runs (2 atoms, 2,048 k-points): from 2 s (bands at 140 k-points) to 2 s (bands at 320 k-points) on 4 vCPUs (AMD EPYC), summing to 6 s.", "BoltzTraP2, band interpolation and Boltzmann transport, 2 runs (2 atoms, 2 bands): 7 s (280 irreducible k-points) and 8 s (140 irreducible k-points) on 4 vCPUs (Intel Xeon).", "Together these used 84 vCPU-seconds."]}}